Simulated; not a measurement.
{"formula": "Ba6RhPdAu2", "space_group": "R3", "property": "relaxed structure and formation energy", "method": {"name": "r²SCAN", "program": "dft", "known_error": "On alloys and other crystals with few anions or none in our tests, it missed measured formation enthalpies by 0.05 eV per atom and volumes by 1.5% on average. Its competing phases and elements may have used any of our builds. Put on one zero, their energies agreed within 0.13 meV per atom in nine of ten, but about one magnetic run in fifty ended in another state."}, "notes": ["A learned potential took the relaxation's first steps, and DFT finished it. No distortion of lower symmetry was looked for, except any that an order of spins or orbitals brings, so the crystal may be unstable against one.", "The values with spin–orbit coupling rest on a further run, with no atom moved. All the others leave it out.", "The hull is built from a list of measured and predicted phases of these elements, in the same method. Most of those were relaxed by a learned potential and then loosely by DFT, which in a few left the potential's cell as it was.", "In our tests the cohesive energies of 22 transition metals missed by 0.4 eV per atom on average, and a compound carries its elements' errors in proportion.", "The states at the Fermi level are averaged over about 0.1 eV.", "A label such as Ba1 counts that element's sites, in the structure's order.", "The formation energy is relative to bcc Ba, fcc Rh, fcc Pd (ferromagnetic in r²SCAN, unlike the real metal; the moments lower that metal by about 10 meV per Pd atom) and fcc Au.", "Our list of phases has no other structure of this formula, so none was compared."], "values": {"formation_energy_eV_per_atom": -0.482, "energy_above_hull_meV_per_atom": 45, "cohesive_energy_eV_per_atom": 3.34, "band_gap_eV": 0.0, "states_at_fermi_level_per_eV_per_atom": 0.7, "unenhanced_sommerfeld_coefficient_mJ_per_K2_per_mol_of_atoms": 1.64, "density_g_per_cm3": 5.78, "volume_Å3_per_atom": 41.02, "magnetic_order": "none", "formation_energy_with_spin_orbit_eV_per_atom": -0.474, "band_gap_with_spin_orbit_eV": 0.0, "states_at_fermi_level_with_spin_orbit_per_eV_per_atom": 0.68, "dimensions_of_bonding": 3, "is_polar": true, "nearest_neighbours_Å": {"Ba–Rh": 3.06, "Ba–Pd": 3.23, "Ba–Au": 3.29}, "neighbours": {"Ba1": "1 Rh at 3.06 Å, 1 Pd at 3.25 Å and 2 Au at 3.29 and 3.30 Å", "Ba2": "1 Rh at 3.14 Å, 1 Pd at 3.23 Å and 2 Au at 3.29 Å", "Rh": "6 Ba (3 at 3.06 and 3 at 3.14 Å) [octahedron]", "Pd": "6 Ba (3 at 3.23 and 3 at 3.25 Å) [octahedron]", "Au1": "6 Ba (3 at 3.29 and 3 at 3.30 Å) [octahedron, angles 82 to 97°]", "Au2": "6 Ba at 3.29 Å [octahedron, angles 84 to 98°]"}, "shortest_distances_of_other_pairs_Å": {"Pd–Au": 3.98}, "lowest_mixture_of_other_formulas": [{"formula": "Ba5RhAu2", "space_group": "Pbam", "share_of_atoms": 0.8, "formation_energy_eV_per_atom": -0.512, "structure_is_by_analogy": true}, {"formula": "BaPd", "space_group": "P6_3/mmc", "share_of_atoms": 0.2, "formation_energy_eV_per_atom": -0.589, "structure_is_from": "the Materials Project"}], "energy_above_that_mixture_meV_per_atom": 45}, "structure": {"cell": {"a": 7.965, "c": 22.399}, "sites": [["Ba", "9b", 0.0054, 0.3615, 0], ["Ba", "9b", 0.0312, 0.6855, 0.837], ["Rh", "3a", 0, 0, 0.256], ["Pd", "3a", 0, 0, 0.7542], ["Au", "3a", 0, 0, 0.0738], ["Au", "3a", 0, 0, 0.5765]], "relaxed_in": "r²SCAN", "before_relaxation": {"source": "a calculated one from the Alexandria database", "space_group": "R3", "cell": {"a": 8.053, "c": 22.531}, "sites": [["Ba", "9b", 0.0043, 0.3589, 0], ["Ba", "9b", 0.029, 0.6846, 0.8366], ["Rh", "3a", 0, 0, 0.2541], ["Pd", "3a", 0, 0, 0.7538], ["Au", "3a", 0, 0, 0.0745], ["Au", "3a", 0, 0, 0.5768]]}}, "notes_on_the_results": {"notes": ["No lower state came from starting with parallel spins. The relaxation ended with a net 0.10 μB in its cell of 10 atoms, which counts as only a trace, so the final run had no spin."]}, "run_times": {"relaxation_and_ground_state": ["The learned potential PET-MAD, first guess at the structure, which DFT may not use (10 atoms): 17 s on 4 vCPUs (AMD EPYC).", "r²SCAN single point, 2 runs (10 atoms): 21 s (98 k-points, light settings) and 27 s (25 k-points, spin-polarised) on 4 vCPUs (AMD EPYC).", "r²SCAN single point, 2 runs (10 atoms, 98 k-points, spin-polarised, light settings): 14 to 27 s each on 16 vCPUs (AMD EPYC).", "r²SCAN relaxation, 2 runs (10 atoms): 21 s (245 k-points, 3 steps) and 81 s (100 k-points, spin-polarised, 7 steps) on 16 vCPUs (AMD EPYC).", "r²SCAN single point with band energies (10 atoms, 5×5×5 k-mesh, bands at 112 k-points): 36 s on 16 vCPUs (AMD EPYC).", "r²SCAN single point with density of states (10 atoms, 4×4×4 k-mesh, 8×8×8 k-mesh for the density of states): 13 s on 16 vCPUs (AMD EPYC).", "r²SCAN+SOC single point with density of states (10 atoms, 4×4×4 k-mesh, 8×8×8 k-mesh for the density of states): 57 s on 16 vCPUs (AMD EPYC).", "Together these used 71 vCPU-minutes."]}}